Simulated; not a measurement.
{"formula": "Nb3Ru5", "space_group": "Cmmm", "property": "relaxed structure and formation energy", "method": {"name": "r²SCAN", "program": "dft", "known_error": "On alloys and other crystals with few anions or none in our tests, it missed measured formation enthalpies by 0.05 eV per atom and volumes by 1.5% on average. Its competing phases and elements may have used one too. Put on one zero, their energies agreed within 0.13 meV per atom in nine of ten, but about one magnetic run in fifty ended in another state."}, "notes": ["A learned potential took the relaxation's first steps, and DFT finished it. No distortion of lower symmetry was looked for, except any that an order of spins or orbitals brings, so the crystal may be unstable against one.", "The hull is built from a list of measured and predicted phases of these elements, in the same method. Most of those were relaxed by a learned potential and then loosely by DFT, which in a few left the potential's cell as it was.", "In our tests the cohesive energies of 22 transition metals missed by 0.4 eV per atom on average, and a compound carries its elements' errors in proportion.", "The states at the Fermi level are averaged over about 0.1 eV.", "A label such as Nb1 counts that element's sites, in the structure's order.", "The formation energy is relative to bcc Nb and hcp Ru."], "values": {"formation_energy_eV_per_atom": -0.26, "energy_above_hull_meV_per_atom": 32, "cohesive_energy_eV_per_atom": 6.61, "band_gap_eV": 0.0, "states_at_fermi_level_per_eV_per_atom": 0.6, "unenhanced_sommerfeld_coefficient_mJ_per_K2_per_mol_of_atoms": 1.4, "density_g_per_cm3": 10.7, "volume_Å3_per_atom": 15.2, "magnetic_order": "none", "dimensions_of_bonding": 3, "is_polar": false, "nearest_neighbours_Å": {"Nb–Ru": 2.58, "Ru–Ru": 2.72}, "neighbours": {"Nb1": "8 Ru (4 at 2.58 and 4 at 2.72 Å) and 4 Nb at 3.19 Å", "Nb2": "10 Ru at 2.64 to 2.85 Å and 2 Nb at 3.19 Å", "Ru1": "8 Ru (4 at 2.72 and 4 at 2.88 Å) and 4 Nb at 2.72 Å [cuboctahedron]", "Ru2": "6 Nb (2 at 2.72 and 4 at 2.75 Å) and 6 Ru (2 at 2.72 and 4 at 2.95 Å) [cuboctahedron]", "Ru3": "6 Nb (2 at 2.58, 2 at 2.64 and 2 at 2.85 Å) and 7 Ru (2 at 2.88, 4 at 2.95 and 1 at 3.04 Å)"}, "lowest_mixture_of_other_formulas": [{"formula": "NbRu", "space_group": "Immm", "share_of_atoms": 0.5, "formation_energy_eV_per_atom": -0.309, "structure_is_by_analogy": true}, {"formula": "NbRu3", "space_group": "C2/m", "share_of_atoms": 0.5, "formation_energy_eV_per_atom": -0.189, "structure_is_from": "our own calculations"}], "energy_above_that_mixture_meV_per_atom": -11}, "structure": {"cell": {"a": 7.008, "b": 8.308, "c": 4.178}, "sites": [["Nb", "2a", 0, 0, 0], ["Nb", "4j", 0, 0.2895, 0.5], ["Ru", "2b", 0.5, 0, 0], ["Ru", "4e", 0.25, 0.25, 0], ["Ru", "4h", 0.2172, 0, 0.5]], "relaxed_in": "r²SCAN", "before_relaxation": {"source": "a calculated one from the Open Quantum Materials Database", "space_group": "Cmmm", "cell": {"a": 7.085, "b": 8.338, "c": 4.19}, "sites": [["Nb", "2a", 0, 0, 0], ["Nb", "4j", 0, 0.2885, 0.5], ["Ru", "2b", 0.5, 0, 0], ["Ru", "4e", 0.25, 0.25, 0], ["Ru", "4h", 0.2188, 0, 0.5]]}}, "notes_on_the_results": {"notes": ["The crystal lies 32 meV per atom above another structure of this formula, one from our own calculations in space group Pbam. That structure has a formation energy of −0.292 eV per atom and 15.2 Å³ per atom, and is listed with 16 atoms in its primitive cell. On its own mesh of k-points, that structure's gap is zero in r²SCAN.", "The relaxed crystal is itself among the listed phases, one from OQMD.", "No lower state came from starting with parallel or opposed spins."]}, "run_times": {"relaxation_and_ground_state": ["The learned potential PET-MAD, first guess at the structure, which DFT may not use (8 atoms): 12 s on 4 vCPUs (AMD EPYC).", "r²SCAN single point, 8 runs (8 atoms): from 7 s (250 k-points, light settings) to 17 s (720 k-points) on 4 vCPUs (AMD EPYC), summing to 96 s.", "r²SCAN single point, 4 runs (16 atoms, spin-polarised, light settings): from 7 s (5×5×5 k-mesh) to 21 s (160 k-points) on 16 vCPUs (AMD EPYC), summing to 56 s.", "r²SCAN relaxation, 2 runs (8 atoms): 7 s (336 k-points, 7 steps) and 10 s (720 k-points, 4 steps) on 16 vCPUs (AMD EPYC).", "r²SCAN single point with band energies (8 atoms, 360 k-points, bands at 283 k-points): 7 s on 16 vCPUs (AMD EPYC).", "Together these used 29 vCPU-minutes."]}}